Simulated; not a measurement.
{"formula": "Y4NS3", "space_group": "I4/mmm", "property": "Bader charges", "method": {"name": "r²SCAN, with Bader's analysis of the density", "program": "our DFT code", "known_error": "In our tests on over 100 crystals, our DFT code's and VASP's mean charges of an element differed by 0.01 e in the median, and by about 0.3 e at most, in perchlorates, where our DFT code's match a calculation with all the electrons."}, "notes": ["Sites are numbered by element in the order of the structure's list, and are given only where an element's atoms differ by 0.05 e or more.", "A Bader charge is not an oxidation state: in a salt it's usually smaller, and in an alloy it also counts how the atoms share the space.", "Our own script averages the atoms' charges, and gives any maximum of the density on a bond between two like atoms of a non-metal or metalloid to those atoms.", "Electrons between the atoms, as in an electride, count as an atom's unless the density has a maximum there."], "values": {"mean_charges_e": {"Y": 1.76, "N": -2.03, "S": -1.67}, "charges_of_unlike_sites_e": {"S1": -1.62, "S2": -1.7}, "mean_basin_volumes_Å3": {"Y": 15.0, "N": 19.3, "S": 26.1}}, "structure": {"cell": {"a": 5.409, "c": 10.765}, "sites": [["Y", "4c", 0, 0.5, 0], ["Y", "4e", 0, 0, 0.2182], ["N", "2a", 0, 0, 0], ["S", "2b", 0, 0, 0.5], ["S", "4d", 0, 0.5, 0.25]], "relaxed_in": "r²SCAN", "starting_structure": "a calculated one from the Open Quantum Materials Database"}, "ground_state": {"method": "r²SCAN", "program": "our DFT code", "energy_above_hull_meV_per_atom": 99, "magnetic_order": "none"}, "run_times": {"this_property": ["Our DFT code, r²SCAN single point with Bader charges (8 atoms, 600 k-points): 16 s on 4 vCPUs (Intel Xeon)."]}}